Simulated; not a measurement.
{"formula": "C10H10N2NaO4ReS2", "space_group": "P-1", "property": "orbital make-up of the electronic states", "method": {"name": "r²SCAN+rVV10, with Löwdin's projections of the states", "program": "our DFT code", "known_error": "In our tests on 61 crystals, our DFT code and VASP agreed within 0.05 eV on a centre and 1 point on a share nine times in ten, but another choice of orbitals often changes a share by 10 to 60% of itself, and typically moves a centre by 0.1 eV, or by 0.3 for an early metal's d and 0.7 for a metal's p."}, "notes": ["Our DFT code projects the states on free atoms' orbitals, made orthogonal by Löwdin's method, and our own script averages over energy, so counts and shares are approximate.", "A shell's centre is the mean energy of the middle 80% of its filled states, over all its element's atoms, and its marks are the means around their 10% and 90% points. Its count includes its share of the bonds, so a formally empty shell has one too.", "What a shell has below the lowest energy that is counted, as in the 2s bands of N, O and F, is left out, so its count can be short.", "Energies are from the valence-band top, and states are counted down to −12 eV. A shell may have gaps between its marks, so its centre is a mean and needn't be a level. Weight in a distant band can pull a mark far out, and the centre too.", "The shares of the highest filled and the lowest empty state are means over any states that are degenerate with them. Those within 0.3 eV can differ, since a flatter band nearby can outweigh that state.", "The rest of the states lies in shells that aren't named, such as most elements' outer s, or in no orbital, as between the atoms. Most metals' empty p shells aren't projected on, so their neighbours' counts and shares take in part of that weight.", "These states are calculated without spin–orbit coupling, which would split Re 5d.", "The remaining notes are on the crystal's structure and ground state.", "The gap in r²SCAN+rVV10 is typically 20 to 30% too narrow, by our tests."], "values": {"filled_shells": {"Re 5d": {"electrons_per_atom": 5.0, "centre_eV": -3.49, "lower_mark_eV": -7.0, "upper_mark_eV": -0.1}, "C 2p": {"electrons_per_atom": 2.6, "centre_eV": -5.37, "lower_mark_eV": -9.4, "upper_mark_eV": -1.4}, "O 2p": {"electrons_per_atom": 4.8, "centre_eV": -4.3, "lower_mark_eV": -7.8, "upper_mark_eV": -1.4}, "N 2p": {"electrons_per_atom": 3.7, "centre_eV": -5.14, "lower_mark_eV": -9.5, "upper_mark_eV": -1.3}, "H 1s": {"electrons_per_atom": 0.6, "centre_eV": -6.25, "lower_mark_eV": -9.7, "upper_mark_eV": -3.2}, "S 3p": {"electrons_per_atom": 4.3, "centre_eV": -2.84, "lower_mark_eV": -6.0, "upper_mark_eV": -0.6}}, "shares_within_0.3_eV_of_the_valence_band_top_percent": {"Re 5d": 43, "C 2p": 25, "S 3p": 15, "O 2p": 8, "N 2p": 4, "H 1s": 1, "the rest": 4}, "shares_within_0.3_eV_of_the_conduction_band_bottom_percent": {"Re 5d": 48, "O 2p": 21, "S 3p": 12, "C 2p": 8, "N 2p": 3, "H 1s": 1, "the rest": 7}, "shares_of_the_highest_filled_state_percent": {"Re 5d": 59, "C 2p": 16, "S 3p": 9, "O 2p": 8, "N 2p": 4, "H 1s": 1, "the rest": 5}, "shares_of_the_lowest_empty_state_percent": {"Re 5d": 45, "O 2p": 21, "C 2p": 12, "S 3p": 11, "N 2p": 3, "H 1s": 2, "the rest": 7}}, "structure": {"cell": {"a": 7.744, "b": 9.518, "c": 9.922, "alpha": 103.38, "beta": 110.99, "gamma": 99.8}, "sites": [["Na", "2i", 0.2084, 0.1332, 0.1387], ["Re", "2i", 0.395, 0.7986, 0.1696], ["C", "2i", 0.0785, 0.3181, 0.6597], ["C", "2i", 0.1186, 0.3639, 0.8141], ["C", "2i", 0.1531, 0.4126, 0.5942], ["C", "2i", 0.2344, 0.5091, 0.9062], ["C", "2i", 0.2529, 0.4874, 0.152], ["C", "2i", 0.2701, 0.5567, 0.6849], ["C", "2i", 0.2747, 0.0579, 0.4943], ["C", "2i", 0.3084, 0.6042, 0.8387], ["C", "2i", 0.34, 0.5729, 0.32], ["C", "2i", 0.4084, 0.2014, 0.5101], ["O", "2i", 0.1003, 0.965, 0.8827], ["O", "2i", 0.1654, 0.3536, 0.1052], ["O", "2i", 0.2184, 0.8855, 0.1577], ["O", "2i", 0.3912, 0.245, 0.3992], ["N", "2i", 0.2838, 0.5727, 0.0638], ["N", "2i", 0.4551, 0.722, 0.3473], ["H", "2i", -0.0145, 0.2062, 0.5894], ["H", "2i", 0.0588, 0.2886, 0.8623], ["H", "2i", 0.1842, 0.8993, 0.8962], ["H", "2i", 0.1269, 0.0103, 0.8115], ["H", "2i", 0.1194, 0.3755, 0.4735], ["H", "2i", 0.127, 0.0638, 0.44], ["H", "2i", 0.2223, 0.577, 0.3563], ["H", "2i", 0.2911, 0.9637, 0.4178], ["H", "2i", 0.3311, 0.6333, 0.6375], ["H", "2i", 0.426, 0.5089, 0.3805], ["S", "2i", 0.3175, 0.0267, 0.6764], ["S", "2i", 0.4555, 0.7864, 0.9579]], "relaxed_in": "r²SCAN+rVV10", "starting_structure": "a measured one from the Crystallography Open Database"}, "ground_state": {"method": "r²SCAN+rVV10", "program": "our DFT code", "energy_above_hull_meV_per_atom": 172, "magnetic_order": "none"}, "run_times": {"this_property": ["Our DFT code, r²SCAN+rVV10 single point with density of states (60 atoms, 36 k-points, 392-point k-mesh for the density of states): 3.1 min on 16 vCPUs (AMD EPYC)."]}}